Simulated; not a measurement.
{"formula": "HfVTe4", "space_group": "P2/m", "property": "electric field gradients and quadrupole couplings", "method": {"name": "r²SCAN+rVV10", "program": "dft", "known_error": "In our tests on 74 crystals, none a known magnet or with a U, 83 quadrupole couplings lay typically 10% from the measured ones, but small ones can be far off, and in four salts with nearly degenerate d orbitals Fe's Mössbauer splittings were mostly 1.6 to 3 times too large."}, "notes": ["The gradients are for atoms at rest. Vzz is the tensor's principal value of largest size. A coupling is the size of eQVzz/h, for the isotope's tabulated quadrupole moment Q (Stone, IAEA, INDC(NDS)-0833, 2021). A site's number counts its element's sites in the structure's order.", "Spin–orbit coupling is left out, which can move the gradients at and beside Hf and Te. In our tests it moved some heavy elements' by next to nothing, and Bi's in Bi₂Se₃ by over half.", "The gradients are those of the magnetic state, whose order, uneven filling of the orbitals or slight distortion can give a site a gradient or an asymmetry that the structure's symmetry forbids. Where it makes a site's atoms differ, the largest is given. An NQR line leaves out the hyperfine field of that order, which would split it.", "The remaining notes are on the crystal's structure and ground state.", "r²SCAN+rVV10 can give a metal moments that are too large, or that the real one lacks, and can choose the wrong order."], "caution": "Some of these results are doubtful; see the notes after them.", "values": {"sites": {"Hf": {"Vzz_1e21_V_per_m2": -13.9, "asymmetry": 0.37, "isotope": "177Hf", "quadrupole_coupling_size_MHz": 1132, "highest_NQR_line_MHz": 239}, "V": {"Vzz_1e21_V_per_m2": 3.32, "asymmetry": 0.81, "Vzz_axis": "along b", "isotope": "51V", "quadrupole_coupling_size_MHz": 4.18, "highest_NQR_line_MHz": 0.833}, "Te1": {"Vzz_1e21_V_per_m2": -14.3, "asymmetry": 0.43}, "Te2": {"Vzz_1e21_V_per_m2": -12.1, "asymmetry": 0.88}}}, "structure": {"cell": {"a": 6.611, "b": 3.795, "c": 7.282, "beta": 107.13}, "sites": [["Hf", "1a", 0, 0, 0], ["V", "1e", 0.5, 0.5, 0], ["Te", "2m", 0.2649, 0, 0.7538], ["Te", "2n", 0.2574, 0.5, 0.2559]], "relaxed_in": "r²SCAN+rVV10", "starting_structure": "a calculated one from the Alexandria database"}, "ground_state": {"method": "r²SCAN+rVV10", "program": "dft", "energy_above_hull_meV_per_atom": 79, "magnetic_order": "ferromagnetic", "kind_of_order_is_decided_in_this_method": false}, "notes_on_the_results": {"notes": ["By Löwdin's projections, V's d orbitals hold 3.81 electrons, and dxy + dx²−y² − (dxz + dyz)/2 − dz² is +0.19, with z along the axis of Vzz. These counts move charge from anions to cations, so they compare only between sites with like neighbours, and to about 0.03 electron. A positive imbalance makes Vzz more positive, but uneven p orbitals, which aren't counted, often outweigh it.", "At Hf, Te1 and Te2, a coarser mesh of k-points may change the gradient by up to a quarter, or by 0.04 × 10²¹ V/m² where it is small.", "Where the asymmetry is near 1, Vzz's sign and axis say little.", "The remaining notes are on the crystal's structure and ground state.", "The magnetic order is undecided, since the lowest states are too close to rank with confidence."]}, "run_times": {"this_property": ["r²SCAN+rVV10 single point with electric field gradients, 2 runs (6 atoms, spin-polarised): 54 s (1,080 k-points) and 69 s (2,310 k-points) on 16 vCPUs.", "r²SCAN+rVV10 single point (6 atoms, 560 k-points, spin-polarised): 49 s on 16 vCPUs (Intel Xeon).", "Together these used 46 vCPU-minutes."]}}